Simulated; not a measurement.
{"formula": "Ni8Pd", "space_group": "I4/mmm", "property": "magnetocrystalline anisotropy and orbital moments", "method": {"name": "r²SCAN with spin–orbit coupling, in the projected form, by second variation, summed by tetrahedra, without the spins' canting", "program": "dft", "known_error": "On 20 ferromagnetic metals in our tests, given their measured structures and orders, it had the measured easy direction for 16 and the anisotropy constant within a factor of two for 10, but another order can reverse its sign. r²SCAN has no unique form for spins that can tilt. On 60 random magnets with small cells, in the DFT code but with smearing, older PAW data and coarser k-meshes, the spin–orbit part in its multicollinear form, which we trust less, differed from the projected form's by a median of 21%, and had the other sign for 6."}, "notes": ["The anisotropy field is 2K/M, the magnetic hardness is √(K/μ₀M²), and the bound on the energy product is for a coercivity as large as that field.", "The anisotropy is for 0 K, and includes the dipolar energy. We haven't tested the orbital moments against measurements.", "An element's sites are numbered as they come in the structure.", "The remaining notes are on the crystal's structure and ground state.", "r²SCAN can give a metal moments that are too large, or that the real one lacks, and can choose the wrong order."], "values": {"anisotropy_constant_MJ_per_m3": 0.15, "anisotropy_energy_meV_per_magnetic_atom": 0.012, "easy_axis": "c", "direction_is_clear_of_the_k_point_error": true, "anisotropy_field_T": 0.53, "magnetic_hardness_parameter": 0.61, "bound_on_the_energy_product_kJ_per_m3": 105, "spin_magnetisation_T": 0.73, "orbital_moments_μB": {"spins along c": {"Ni1": 0.056, "Ni2": 0.055, "Pd": 0.023}, "spins along a": {"Ni1": 0.055, "Ni2": 0.055, "Pd": 0.024}}}, "structure": {"cell": {"a": 7.509, "c": 3.529}, "sites": [["Ni", "8h", 0.3278, 0.3278, 0], ["Ni", "8i", 0.3384, 0, 0], ["Pd", "2a", 0, 0, 0]], "relaxed_in": "r²SCAN", "starting_structure": "a calculated one from the Alexandria database"}, "ground_state": {"method": "r²SCAN", "program": "dft", "energy_above_hull_meV_per_atom": 23, "magnetic_order": "ferromagnetic"}, "notes_on_the_results": {"notes": ["Spin–orbit coupling is added to the collinear state by second variation. In r²SCAN the spin moments within atomic spheres are Ni1 0.81, Ni2 0.83, Pd 0.24 μB.", "The easy axis is c. Spins at right angles to it, along a, cost 0.0120 meV per magnetic atom more, so K = 0.154 MJ/m³, to within about 0.043 from the k-points and how they are summed.", "In meV per magnetic atom, the energy along a less that along c is made of +0.0085 from spin–orbit coupling in second variation with smearing, +0.0032 from removing the smearing and +0.0003 from the dipolar fields between the atoms (without a sample's shape). Half the change in each element's spin–orbit energy is Ni +0.0201, Pd −0.0117. That splits what two elements cause together equally between them, and would add up to the first part if second order were exact.", "Orbital moments are means over a site's atoms, projected on orthogonalised (Löwdin) atomic orbitals, in second variation, and positive where parallel to the atom's spin.", "The dipolar part is summed over the spin density of the run without spin–orbit coupling. It leaves out each atom's field on itself, taking an atom to be all the points that lie nearest to it.", "In its projected form, r²SCAN sees the spin density only along the direction that is being tested, so a tilt of the spins away from that direction has no exchange field. Symmetry lets the spins cant when they lie along some of these directions. The projected form leaves out the energy of that canting, which can exceed the whole anisotropy, and reverse its sign.", "The finest k-mesh has 10,125 points. The directions' energies are summed on it by tetrahedra, which have no smearing but converge more slowly with the k-mesh. The density, the spin and orbital moments and the elements' shares have a Gaussian smearing of 0.1 eV. The PAW data and the cutoff, of 528 eV, are the defaults of the DFT code."]}, "run_times": {"this_property": ["r²SCAN single point (9 atoms, 375 k-points, spin-polarised): 30 s on 4 vCPUs (Intel Xeon).", "NumPy and SciPy, dipolar sum over the spin density: 6 s on 4 vCPUs (Intel Xeon).", "r²SCAN single point with force-theorem magnetic anisotropy, continued from the converged state, 2 runs (9 atoms, 375 k-points, spin-polarised): 4.1 min (3,000-point k-mesh for the non-self-consistent bands) and 7.4 min (10,125-point k-mesh for the non-self-consistent bands) on 4 vCPUs (Intel Xeon).", "Together these used 48 vCPU-minutes."]}}